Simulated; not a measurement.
{"formula": "GeTe", "space_group": "P3m1", "property": "orbital make-up of the electronic states", "method": {"name": "r²SCAN+rVV10, with Löwdin's projections of the states", "program": "our DFT code", "known_error": "In our tests on 61 crystals, our DFT code and VASP agreed within 0.05 eV on a centre and 1 point on a share nine times in ten, but another choice of orbitals often changes a share by 10 to 60% of itself, and typically moves a centre by 0.1 eV, or by 0.3 for an early metal's d and 0.7 for a metal's p."}, "notes": ["Our DFT code projects the states on free atoms' orbitals, made orthogonal by Löwdin's method, and our own script averages over energy, so counts and shares are approximate.", "A shell's centre is the mean energy of the middle 80% of its filled states, over all its element's atoms, and its marks are the means around their 10% and 90% points. Its count includes its share of the bonds, so a formally empty shell has one too.", "Energies are from the Fermi level, and states are counted down to −17 eV. A shell may have gaps between its marks, so its centre is a mean and needn't be a level. Weight in a distant band can pull a mark far out, and the centre too.", "Densities of states are of both spins, and are converged to about 5%, except beside narrow peaks and in dips. Those at the Fermi level are averaged over about 0.1 eV, so beside a steep edge they take in its tail.", "The rest of the states lies in shells that aren't named, such as most elements' outer s, or in no orbital, as between the atoms.", "These states are calculated without spin–orbit coupling, which would split Te 5p."], "caution": "The crystal's structure or ground state is in some doubt; see the notes after the results.", "values": {"filled_shells": {"Ge 4s": {"electrons_per_atom": 1.9, "centre_eV": -7.88, "lower_mark_eV": -12.0, "upper_mark_eV": -2.2}, "Ge 4p": {"electrons_per_atom": 2.2, "centre_eV": -3.82, "lower_mark_eV": null, "upper_mark_eV": -1.7}, "Te 5s": {"electrons_per_atom": 1.8, "centre_eV": -11.88, "lower_mark_eV": -13.4, "upper_mark_eV": -7.1}, "Te 5p": {"electrons_per_atom": 4.0, "centre_eV": -3.56, "lower_mark_eV": -7.4, "upper_mark_eV": -1.7}}, "states_at_the_fermi_level_per_eV_per_atom": 0.1, "mean_states_per_eV_per_atom_in_ranges_from_the_fermi_level": {"−1.5 to 0 eV": 0.14, "−0.3 to 0 eV": 0.063, "0 to 0.3 eV": 0.14, "0 to 1.5 eV": 0.46}, "shares_at_the_fermi_level_percent": {"Ge 4p": 45, "Te 5p": 39, "Ge 4s": 10, "Te 5s": 2, "the rest": 4}, "states_at_the_fermi_level_per_eV_per_atom_of_its_element": {"Ge 4s": 0.021, "Ge 4p": 0.092, "Te 5s": 0.004, "Te 5p": 0.082}}, "structure": {"cell": {"a": 3.942, "c": 4.589}, "sites": [["Ge", "1a", 0, 0, 0], ["Te", "1b", "1/3", "2/3", 0.3356]], "relaxed_in": "r²SCAN+rVV10", "starting_structure": "a calculated one from the Alexandria database"}, "ground_state": {"method": "r²SCAN+rVV10", "program": "our DFT code", "energy_above_hull_meV_per_atom": 95, "magnetic_order": "none"}, "notes_on_the_results": {"notes": ["Part of Ge 4p lies far down, among the s bands, which pull its lower mark down to −10.4 eV, so that isn't given as a value.", "Within 1.5 eV of the Fermi level the density of states, per eV and atom and averaged over about 0.1 eV, is highest (0.95) at +1.40 eV. Within 1.5 eV of the Fermi level it is lowest (0.058) at −0.20 eV.", "The remaining notes are on the crystal's structure and ground state.", "The crystal lies 95 meV per atom above another structure of this formula, one from Alexandria in space group R-3m.", "Another structure of this formula, one from the Materials Project in space group R3m, lies 70 meV per atom below the crystal."]}, "run_times": {"this_property": ["Our DFT code, r²SCAN+rVV10 single point with density of states (2 atoms, 800 k-points, 5,054-point k-mesh for the density of states): 23 s on 4 vCPUs (Intel Xeon)."]}}